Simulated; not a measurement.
{"formula": "TiGaAl", "space_group": "I4_1/amd", "property": "Bader charges", "method": {"name": "r²SCAN, with Bader's analysis of the density", "program": "our DFT code", "known_error": "In our tests on over 100 crystals, our DFT code's and VASP's mean charges of an element differed by 0.01 e in the median, and by about 0.3 e at most, in perchlorates, where our DFT code's match a calculation with all the electrons."}, "notes": ["A Bader charge is not an oxidation state: in a salt it's usually smaller, and in an alloy it also counts how the atoms share the space.", "Our own script averages the atoms' charges, and gives any maximum of the density on a bond between two like atoms of a non-metal or metalloid to those atoms.", "Electrons between the atoms, as in an electride, count as an atom's unless the density has a maximum there."], "structure": {"origin_choice": 2, "cell": {"a": 3.919, "c": 24.063}, "sites": [["Ti", "8e", 0, 0.25, 0.2969], ["Ga", "8e", 0, 0.25, 0.7893], ["Al", "8e", 0, 0.25, 0.1251]], "relaxed_in": "r²SCAN", "starting_structure": "a calculated one from the Open Quantum Materials Database"}, "values": {"mean_charges_e": {"Ti": 0.98, "Ga": -0.96, "Al": -0.03}, "mean_basin_volumes_Å3": {"Ti": 11.9, "Ga": 19.3, "Al": 15.0}}, "ground_state": {"method": "r²SCAN", "program": "our DFT code", "energy_above_hull_meV_per_atom": 1, "magnetic_order": "none"}, "run_times": {"this_property": ["Our DFT code, r²SCAN single point with Bader charges (12 atoms, 484 k-points): 37 s on 4 vCPUs (AMD EPYC)."]}}